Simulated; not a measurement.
{"formula": "CsPrZnTe3", "space_group": "Cmcm", "property": "relaxed structure and formation energy", "method": {"name": "r²SCAN+rVV10", "program": "our DFT code", "known_error": "On compounds with a large volume per atom in our tests, it missed measured formation enthalpies by 0.06 eV per atom and volumes by 1.7% on average. Its competing phases and elements may have used any of our builds. Put on one zero, their energies agreed within 0.13 meV per atom in nine of ten, but about one magnetic run in fifty ended in another state."}, "notes": ["A learned potential took the relaxation's first steps, and DFT finished it. No distortion of lower symmetry was looked for, except any that an order of spins or orbitals brings, so the crystal may be unstable against one.", "The values with spin–orbit coupling rest on a further run, with no atom moved. All the others leave it out. In our tests on six compounds, our DFT code and VASP differed by 0.01 eV per atom on average in the coupling's effect on the formation energy.", "The hull is built from a list of measured and predicted phases of these elements, in the same method. Most of those were relaxed by a learned potential and then loosely by DFT, which in a few left the potential's cell as it was.", "A label such as Te1 counts that element's sites, in the structure's order.", "The formation energy is relative to bcc Cs, double hcp Pr, hcp Zn and trigonal Te.", "Our list of phases has no other structure of this formula, so none was compared.", "Pr is calculated as trivalent, with its 4f electrons held in the core, so their moment and levels are left out. Its PAW file is pslibrary's, regenerated with an added f projector that was set by agreement with VASP.", "Holding 4f in the core leaves false steps in formation energy from one lanthanide to the next. The energy above the hull mostly cancels these steps. A frozen 4f shell overstates the lanthanides' contraction. In our r²SCAN tests against measured cells, insulators' volumes were typically 2% too large with Pr or Nd and 1 to 2% too small with Dy to Tm, against 0.5% too large with Y, La or Lu.", "The gap in r²SCAN+rVV10 is typically 20 to 30% too narrow, by our tests.", "With spin–orbit coupling a gap in r²SCAN+rVV10 is usually too narrow, so it needn't be nearer the real one than the gap without.", "Its values with spin–orbit coupling are our DFT code's without it, plus the changes that VASP finds in r²SCAN, since our DFT code can't add it with our PAW files that hold 4f electrons in the core."], "values": {"formation_energy_eV_per_atom": -1.306, "energy_above_hull_meV_per_atom": 0, "band_gap_eV": 1.63, "gap_is_direct": false, "least_direct_gap_eV": 1.66, "density_g_per_cm3": 5.33, "volume_Å3_per_atom": 37.51, "magnetic_order_without_4f_moments": "none", "formation_energy_with_spin_orbit_eV_per_atom": -1.294, "band_gap_with_spin_orbit_eV": 1.41, "least_direct_gap_with_spin_orbit_eV": 1.45, "dimensions_of_bonding": 3, "is_polar": false, "nearest_neighbours_Å": {"Zn–Te": 2.65, "Pr–Te": 3.15, "Cs–Te": 3.8}, "neighbours": {"Cs": "8 Te (2 at 3.80, 4 at 3.84 and 2 at 4.24 Å) and 2 Zn at 4.26 Å", "Pr": "6 Te (2 at 3.15 and 4 at 3.19 Å) [PrTe₆ octahedron]", "Zn": "4 Te (2 at 2.65 and 2 at 2.79 Å) [ZnTe₄ tetrahedron, angles 107 to 114°]", "Te1": "2 Zn at 2.79 Å (107° apart), 2 Pr at 3.15 Å and 2 Cs at 3.80 Å", "Te2": "1 Zn at 2.65 Å, 2 Pr at 3.19 Å and 3 Cs (2 at 3.84 and 1 at 4.24 Å)"}, "shortest_distances_of_other_pairs_Å": {"Pr–Zn": 3.81}, "lowest_mixture_of_other_formulas": [{"formula": "CsPrTe2", "space_group": "P6_3/mmc", "share_of_atoms": 0.667, "formation_energy_eV_per_atom": -1.688, "structure_is_by_analogy": true}, {"formula": "ZnTe", "space_group": "F-43m", "share_of_atoms": 0.333, "formation_energy_eV_per_atom": -0.534, "structure_is_from": "the Materials Project"}], "energy_above_that_mixture_meV_per_atom": -2}, "measured": ["Measured at 153 K: a = 4.490 Å, b = 16.647 Å and c = 11.929 Å (Yao et al., Inorganic Chemistry, 2004; COD 4312029). The relaxed volume is 1.0% larger. In the measured cell, the relaxed fractional coordinates put every atom within 0.03 Å of its measured place.", "Measured: band gap 2.12 eV (orthorhombic, approximate).", "Measured: density 5.379 g/cm³ (orthorhombic, 153 K, calculated from X-ray cell).", "Measured: volume 37.15 Å³/atom (153 K, diffraction)."], "structure": {"cell": {"a": 4.498, "b": 16.671, "c": 12.006}, "sites": [["Cs", "4c", 0, 0.2576, 0.25], ["Pr", "4a", 0, 0, 0], ["Zn", "4c", 0, 0.5409, 0.25], ["Te", "4c", 0, 0.9417, 0.25], ["Te", "8f", 0, 0.3729, 0.565]], "relaxed_in": "r²SCAN+rVV10", "before_relaxation": {"source": "a measured one from the Crystallography Open Database", "space_group": "Cmcm", "cell": {"a": 4.49, "b": 16.647, "c": 11.929}, "sites": [["Cs", "4c", 0, 0.2573, 0.25], ["Pr", "4a", 0, 0, 0], ["Zn", "4c", 0, 0.54, 0.25], ["Te", "4c", 0, 0.9411, 0.25], ["Te", "8f", 0, 0.3741, 0.5631]]}}, "notes_on_the_results": {"notes": ["Through its 6 Te, Pr shares edges with 2 Pr and 4 Zn, and corners with 2 Pr (Pr–Te–Pr 144°). Through its 4 Te, Zn shares edges with 4 Pr, and corners with 2 Zn (Zn–Te–Zn 107°). That count leaves out Cs.", "No moments survive from a start with parallel spins.", "The band gap is indirect, from Γ to the zone-boundary point k = (0, 1, 0). The least direct gap lies at Γ. Here k is in the reciprocal axes of the conventional cell.", "In VASP's r²SCAN, the gap with spin–orbit coupling is 1.45 eV, against 1.67 eV without it. Its band edges weren't searched for again with spin–orbit coupling, so its gap with that may be too wide."]}, "run_times": {"relaxation_and_ground_state": ["Our DFT code, r²SCAN+rVV10 single point (12 atoms, 24 k-points, spin-polarised): 22 s on 4 vCPUs (AMD EPYC).", "Our DFT code, r²SCAN+rVV10 relaxation, 2 runs (12 atoms): 12 s (96 k-points, 2 steps) and 15 s (24 k-points, 6 steps) on 16 vCPUs (AMD EPYC).", "Our DFT code, r²SCAN+rVV10 single point with band energies (12 atoms, 24 k-points, bands at 48 k-points): 12 s on 16 vCPUs (AMD EPYC).", "Our DFT code, r²SCAN+rVV10 single point with band energies (12 atoms, 24 k-points, bands at 8 k-points): 17 s on 4 vCPUs (AMD EPYC)."]}}